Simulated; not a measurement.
{"formula": "HfO2", "space_group": "C2/m", "property": "refractive index and optical absorption", "method": {"name": "r²SCAN by independent particles, moved to HSE06's gap, without excitons, local fields, phonons or spin–orbit coupling", "program": "our DFT code", "known_error": "In our tests on 54 crystals with direct gaps over 1.2 eV, it missed the refractive index measured below the gap by 3% on average, while Abbe numbers were about a quarter too high, and absorption near the edge was often only half the measured."}, "notes": ["The onsets share the error of HSE06's gap. In our tests on 19 crystals other than halides to which it gave over 6 eV, HSE06 missed the measured gap, mostly an edge of absorption, by 0.65 eV on average, and was usually too narrow.", "The remaining notes are on the crystal's structure and ground state.", "The gap in r²SCAN is typically 20 to 30% too narrow, by our tests."], "structure": {"cell": {"a": 6.068, "b": 8.866, "c": 5.677, "beta": 121.26}, "sites": [["Hf", "2a", 0, 0, 0], ["Hf", "4h", 0, 0.1821, 0.5], ["O", "4i", 0.1762, 0, 0.7697], ["O", "8j", 0.2047, 0.1701, 0.2862]], "relaxed_in": "r²SCAN", "starting_structure": "a calculated one from the Alexandria database"}, "values": {"refractive_index_at_long_wavelengths": 1.9, "electronic_permittivity": 3.61, "refractive_index_at_589_nm": 1.93, "refractive_index_at_589_nm_by_polarisation": {"nearly perpendicular to the bc plane": 1.89, "at 4° from c": 1.94, "along b": 1.95}, "birefringence_at_long_wavelengths": 0.062, "birefringence_at_589_nm": 0.065, "abbe_number": 47, "onset_of_direct_absorption_at_1_per_μm_eV": 6.6, "onset_above_band_gap_eV": 0.41, "onset_of_direct_absorption_at_10_per_μm_eV": 6.88, "direct_absorption_at_589_nm_per_μm": 0, "efficiency_of_an_ideal_solar_cell_0.5_μm_thick_by_direct_absorption_percent": 0.0}, "measured": ["Measured on HfO2 (phase not stated): electronic permittivity 4 (refractive index squared).", "Measured on HfO2 (phase not stated): electronic permittivity 4 (from refractive index squared).", "Measured on HfO2 (phase not stated): refractive index 1.95 (infrared).", "Measured on HfO2 (phase not stated): refractive index 2.08 (at 480 nm).", "Measured on HfO2 (phase not stated): refractive index 2.122 (at 589 nm)."], "ground_state": {"method": "r²SCAN", "program": "our DFT code", "energy_above_hull_meV_per_atom": 121, "magnetic_order": "none"}, "repeats": [{"of": "an absorption spectrum", "report": ["Optical spectrum by independent particles, in VASP with r²SCAN, on the structure that r²SCAN relaxed in our DFT code, without excitons, local fields, phonons or spin–orbit coupling. It takes from our DFT code what the highest bands add to ε₁. VASP's own direct gap at our DFT code's k-point is 5.48 eV, against 5.48 in our DFT code. VASP's spectrum is moved to the first run's gaps in HSE06, which weren't repeated here.", "It gives: Kane energy of the transition across the least direct gap, 0.07 eV; photon energy at which absorption reaches 1 per μm, 6.61 eV; height of the onset of absorption above the band gap, 0.42 eV; absorption coefficient at 589 nm, 0.00 per μm; spread of the onset of absorption between polarisations, 0.20 eV; refractive index at 589 nm, 1.91; birefringence at 589 nm, 0.065; electronic permittivity by independent particles, 3.56; Abbe number, 46.7; long-wave birefringence by independent particles, 0.062; limiting solar efficiency of a film 500 nm thick, 0.0%."]}], "notes_on_the_results": {"notes": ["Every transition is moved up by 1.09 eV, which makes the least direct gap 6.57 eV, as in HSE06. The band gap in HSE06 is 6.19 eV, and without phonons nothing is absorbed between the two.", "The transition across r²SCAN's least direct gap, at Γ, is weak: its Kane energy 2|p|²/m is 0.09 eV, as a mean over polarisations. The first transition at that point whose mean Kane energy is 1 eV or more lies 0.41 eV higher.", "Some polarisation reaches 1 per μm at 6.57 eV, and at 6.78 eV all of them do, a spread of 0.21 eV. The first polarisation lies at 56° from a and the last at 28° from a, 83° apart.", "Up to 14 eV, the mean ε₂, smoothed by 0.1 eV, has peaks of 5.8 at 8.5 eV and 4.4 at 12.5 eV.", "The remaining notes are on the crystal's structure and ground state.", "The crystal lies 121 meV per atom above another structure of this formula, a measured one (COD 1528988) in space group P2_1/c."]}, "run_times": {"this_property": ["Our DFT code, HSE06 single point with band energies (9 atoms, 45 k-points, bands at 6 k-points): 14 s on 16 vCPUs (Intel Xeon).", "Our DFT code, r²SCAN single point with independent-particle optics (9 atoms, 150 k-points, 75-point k-mesh for the optics, 101 bands, k·p interpolation between the k-points): 38 s on 4 vCPUs (AMD EPYC).", "Our DFT code, r²SCAN single point with independent-particle optics (9 atoms, 150 k-points, 1 k-point for the optics, 33 empty bands): 34 s on 4 vCPUs (Intel Xeon).", "Together these used 8.5 vCPU-minutes."]}}